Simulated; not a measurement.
{"formula": "SrIrAl2", "space_group": "R3m", "property": "Mössbauer parameters", "of": {"nucleus": "193Ir"}, "method": {"name": "r²SCAN", "program": "dft", "known_error": "These runs use's own PAW data, which differ from the ground state's."}, "notes": ["Spin–orbit coupling is left out, which can move the gradients at and beside Ir. In our tests it moved some heavy elements' by next to nothing, and Bi's in Bi₂Se₃ by over half."], "values": {"sites": {"Ir": {"isomer_shift_mm_per_s": 1.06, "quadrupole_splitting_mm_per_s": 3.75, "Vzz_1e21_V_per_m2": 24.3, "asymmetry": 0, "Vzz_axis": "along c"}}}, "structure": {"cell": {"a": 4.338, "c": 17.111}, "sites": [["Sr", "3a", 0, 0, 0], ["Ir", "3a", 0, 0, 0.1829], ["Al", "3a", 0, 0, 0.5265], ["Al", "3a", 0, 0, 0.8119]], "relaxed_in": "r²SCAN", "starting_structure": "a calculated one from the Alexandria database"}, "ground_state": {"method": "r²SCAN", "program": "dft", "energy_above_hull_meV_per_atom": 46, "magnetic_order": "none"}, "notes_on_the_results": {"notes": ["The parameters are for atoms at rest. Velocities are for the γ ray of 73 keV. The splitting has the sign of eQVzz, for the ground level's tabulated quadrupole moment Q of +751 mb (Stone, IAEA, INDC(NDS)-0833, 2021).", "By Löwdin's projections in the DFT code, Ir's d orbitals hold 8.25 electrons, and dxy + dx²−y² − (dxz + dyz)/2 − dz² is −0.13, with z along the axis of Vzz. These counts move charge from anions to cations, so they compare only between sites with like neighbours, and to about 0.03 electron. A positive imbalance makes Vzz more positive, but uneven p orbitals, which aren't counted, often outweigh it.", "The isomer shift is against Ir metal, from the density at the nucleus by a straight line that is fitted to the measured shifts of 7 sites. So few sites make the known error itself unsure, and five of them are complex ions, which we calculated in salts of our own choice.", "The remaining notes are on the crystal's structure and ground state.", "The crystal lies 46 meV per atom above another structure of this formula, one built by analogy with a form of SrIrIn₂, in space group Cmcm."]}, "run_times": {"this_property": ["r²SCAN single point with electric field gradients (4 atoms, 12,800 k-points): 3.4 min on 4 vCPUs (Intel Xeon).", "r²SCAN single point with electric field gradients on a coarser k-mesh as a check (4 atoms, 5,324 k-points): 25 s on 4 vCPUs (Intel Xeon).", "r²SCAN single point (4 atoms, 2,560 k-points): 15 s on 4 vCPUs (AMD EPYC).", "Together these used 16 vCPU-minutes."]}}